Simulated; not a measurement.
{"material": "amorphous SiO₂/largely crystalline HfO₂ with an oxide layer of 75% B and 25% Nb", "family": "dipole layers between amorphous silica and largely crystalline hafnia", "design": {"dopant": "Nb", "codopant": "B", "share": 75}, "added_cations_1e14_per_cm2": {"B": 5.44, "Nb": 1.81}, "method": "Learned potentials made this structure. NEP89 quenched the two films, and PET-MAD relaxed them, and then, with every mass set to 25 u, melted the middle of the stack at 5000 K, held it at 3200 K for 4.5 ps, cooled it to 1400 K in 9 ps and then to 100 K, and relaxed it. r²SCAN at 500 eV (PAW, Γ point, dipole correction) then relaxed it for up to 12 steps, towards 0.12 eV/Å. Atoms tagged 0 stayed where the potentials put them, and those tagged 2 moved as one body. The undoped stacks' and crystalline oxides' values were calculated beforehand in the DFT code, with the same PAW files. A threshold shift is the vacuum step of a blank, which is the same stack with a layer of HfO₂, less this stack's.", "check_against_measurements": "This method missed its check: for six elements, differences between mean shifts were 0.32 V off, where 0.25 was allowed and predicting no change gives 0.44. That supports a large change's direction, and not its size. The other quantities are unchecked. No measured shift was compared for B. No measured shift was compared for Nb.", "limits": "There is no silicon channel, gate metal or fixed charge, and the layer was put at the interface by hand. The potentials have no explicit long-range electrostatics. PET-MAD's energies favour large dipoles more than r²SCAN's do, so it probably exaggerates differences between layers. The slab's free faces can set its gap. The melt's height is fixed by an assumed volume for each oxide, which the added thickness mostly repeats.", "note": "This is one small glass. Its step scatters from glass to glass by 0.6 to 1.2 V, depending on the layer, so only the mean of many is a prediction. A state's shares are as the DFT code divides it among the atoms, and another division would give other shares.", "zero_of_the_shifts": "The blank only adds HfO₂ to HfO₂, which should shift nothing, yet its vacuum step lies 0.26 ± 0.05 V from that of the stack with no layer, for an unknown cause. So the zero of these shifts is unsure by about that much, and those from the blank were mostly more negative than the measured ones. This layer's mean shift is negative from the blank and positive from the stack with no layer, so the calculation doesn't show which way it moves a threshold.", "threshold_shift_of_all_cells_V": {"mean": -0.099, "standard_error": 0.079, "cells": 126, "mean_from_the_stack_with_no_layer": 0.168}, "r2SCAN": {"vacuum_step_hafnia_less_silica_eV": -1.554, "slab_gap_eV": 4.142, "highest_filled_state_shares": {"O": 0.95, "Si": 0.0, "Hf": 0.04, "B": 0.01, "Nb": 0.0}, "lowest_empty_state_shares": {"O": 0.38, "Si": 0.0, "Hf": 0.47, "B": 0.01, "Nb": 0.13}, "threshold_shift_V": 0.409, "largest_force_left_eV_per_angstrom": 0.119, "dopants": {"B": {"effective_coordination_number": 2.94, "oxygen_bond_angstrom": 1.37, "share_of_its_oxygens_on_Si": 0.41, "share_of_its_oxygens_on_Hf": 0.59}, "Nb": {"effective_coordination_number": 4.33, "oxygen_bond_angstrom": 1.881, "share_of_its_oxygens_on_Si": 0.33, "share_of_its_oxygens_on_Hf": 0.67}}, "Si_O_Si_bridges": 42, "oxygens_on_one_Si": 12, "O_O_bonds": 0}, "structure_from_the_learned_potentials": {"cell_angstrom": [10.5, 10.5, 29.0], "elements": "O O O O O O O O O Si O O Si Si O Si Si Si O O O O O O O Si O O O O O Si O O O O O O O O O O Si Si Si O Si O O O Si O O O Si Si O O Si Si Si O Si O Si Si O O Si O Si Si O Hf O O Hf Hf Hf O O Hf Hf O O O O Hf O O O O Hf Hf Hf Hf Hf O O O O Hf Hf O O O Hf O Hf O O O Hf Hf O O Hf O O Hf O Hf O O O Hf Hf O O O O O O Hf O O O O O O O O O O O O B O O B O B O B B O B O O Nb O O O O O Nb", "tags": "0110111011010100010100100010011100100001110011011111110100010000010011112111221212211112112211111122211222221222112122222212122111112212221211111111111111111111111111", "positions_angstrom": [[2.528, 2.356, 7.891], [5.315, 9.814, 10.317], [4.078, 3.174, 12.658], [9.384, 2.866, 5.618], [4.366, 2.276, 15.611], [0.464, 4.43, 12.325], [1.329, 5.291, 14.96], [5.701, 1.542, 8.276], [4.213, 1.919, 10.436], [2.758, 6.943, 9.848], [9.777, 0.232, 5.888], [3.225, 8.148, 10.833], [1.121, 2.605, 8.665], [0.925, 0.951, 11.32], [4.651, 5.591, 5.348], [5.046, 5.304, 8.502], [5.757, 1.38, 6.663], [9.221, 10.121, 9.855], [10.267, 6.33, 7.704], [0.039, 1.384, 12.6], [6.161, 8.542, 8.006], [0.676, 4.146, 8.508], [4.661, 8.792, 12.89], [8.3, 8.687, 6.336], [2.06, 7.514, 8.489], [2.782, 2.344, 6.272], [2.431, 0.838, 11.913], [6.246, 7.569, 5.563], [6.214, 5.723, 7.471], [8.622, 1.109, 10.108], [0.152, 10.134, 10.677], [0.162, 5.623, 11.247], [2.756, 3.814, 5.584], [6.211, 10.37, 6.189], [9.036, 0.398, 14.621], [10.495, 1.789, 7.823], [9.468, 9.701, 8.342], [2.093, 6.323, 6.179], [4.251, 1.66, 6.05], [9.194, 5.768, 14.469], [1.061, 2.109, 10.186], [7.961, 9.121, 10.163], [6.706, 8.83, 6.509], [8.045, 3.649, 6.204], [4.687, 9.987, 14.017], [6.105, 9.874, 14.821], [3.29, 5.213, 6.167], [5.953, 7.603, 10.711], [6.705, 2.296, 10.706], [4.207, 6.253, 9.54], [3.837, 1.688, 11.999], [5.556, 4.0, 9.282], [4.734, 0.818, 13.061], [8.682, 8.337, 13.966], [1.117, 7.121, 7.218], [8.909, 9.388, 15.194], [1.428, 1.684, 5.623], [7.371, 4.934, 5.376], [9.78, 4.975, 8.47], [9.152, 1.496, 13.442], [6.162, 5.963, 5.865], [6.855, 2.518, 6.228], [9.676, 9.382, 6.771], [8.59, 4.231, 7.644], [10.389, 1.69, 6.192], [6.448, 8.781, 9.658], [3.717, 4.89, 7.697], [0.492, 8.458, 6.526], [4.723, 8.575, 11.293], [9.562, 5.266, 10.061], [5.516, 2.426, 9.628], [9.707, 7.108, 13.665], [3.559, 9.13, 23.652], [8.97, 9.53, 19.075], [1.953, 7.943, 16.141], [8.788, 5.858, 17.496], [1.81, 2.729, 23.222], [1.81, 7.978, 23.219], [2.668, 5.92, 16.262], [7.061, 6.689, 23.588], [3.226, 2.761, 19.67], [3.559, 5.314, 22.121], [5.31, 7.978, 23.22], [10.302, 9.002, 15.976], [1.155, 1.007, 17.264], [0.693, 2.662, 19.117], [7.118, 5.546, 20.042], [0.063, 0.065, 22.121], [9.045, 0.426, 17.74], [9.261, 2.968, 14.102], [0.057, 3.88, 23.645], [5.308, 9.445, 21.832], [8.944, 6.328, 19.368], [1.941, 4.35, 19.235], [5.719, 7.023, 19.521], [7.916, 5.113, 15.853], [9.953, 2.174, 17.614], [5.622, 6.02, 17.837], [0.06, 6.69, 23.588], [3.561, 1.44, 23.594], [1.81, 4.194, 21.83], [4.715, 1.642, 19.364], [2.426, 2.246, 16.31], [8.812, 9.449, 21.828], [1.812, 1.467, 21.64], [8.813, 6.72, 21.634], [8.81, 2.727, 23.214], [0.061, 9.132, 23.646], [1.815, 0.789, 19.257], [7.057, 3.878, 23.641], [5.306, 1.466, 21.634], [7.061, 1.439, 23.585], [3.538, 9.219, 17.084], [2.013, 7.528, 19.539], [5.31, 6.717, 21.636], [3.966, 7.98, 19.06], [5.308, 2.728, 23.215], [8.809, 4.197, 21.827], [8.815, 1.469, 21.632], [0.059, 5.314, 22.12], [1.812, 6.716, 21.636], [7.06, 0.062, 22.119], [10.464, 0.115, 20.031], [3.56, 3.881, 23.647], [3.577, 0.921, 17.764], [7.059, 5.314, 22.119], [3.56, 0.063, 22.125], [1.784, 6.189, 18.117], [0.145, 5.296, 19.995], [8.126, 3.305, 17.244], [3.342, 5.561, 20.062], [7.478, 8.065, 19.303], [1.813, 9.442, 21.828], [8.811, 7.98, 23.216], [3.603, 0.129, 20.118], [3.56, 6.689, 23.591], [0.06, 1.439, 23.591], [5.307, 4.195, 21.825], [4.291, 7.278, 16.355], [7.06, 9.13, 23.645], [8.441, 2.578, 19.434], [1.956, 9.32, 18.548], [1.6, 6.077, 10.611], [7.498, 0.451, 20.03], [1.966, 2.616, 14.33], [0.327, 3.166, 16.15], [6.422, 9.532, 16.118], [5.555, 9.492, 17.157], [7.753, 9.214, 16.327], [7.479, 2.92, 18.376], [0.642, 7.658, 14.218], [5.499, 6.619, 16.612], [7.93, 1.324, 12.409], [0.81, 8.225, 15.453], [8.289, 1.541, 20.297], [2.648, 4.0, 17.279], [7.759, 1.564, 11.072], [6.194, 2.733, 18.602], [9.923, 6.802, 12.097], [0.557, 3.795, 14.17], [10.236, 7.952, 19.311], [6.511, 6.501, 15.724], [6.651, 3.881, 14.728], [4.036, 4.998, 15.041], [3.538, 9.972, 15.169], [4.875, 3.519, 14.393]]}, "structure_after_r2SCAN": {"cell_angstrom": [10.5, 10.5, 29.0], "elements": "O O O O O O O O O Si O O Si Si O Si Si Si O O O O O O O Si O O O O O Si O O O O O O O O O O Si Si Si O Si O O O Si O O O Si Si O O Si Si Si O Si O Si Si O O Si O Si Si O Hf O O Hf Hf Hf O O Hf Hf O O O O Hf O O O O Hf Hf Hf Hf Hf O O O O Hf Hf O O O Hf O Hf O O O Hf Hf O O Hf O O Hf O Hf O O O Hf Hf O O O O O O Hf O O O O O O O O O O O O B O O B O B O B B O B O O Nb O O O O O Nb", "tags": "0110111011010100010100100010011100100001110011011111110100010000010011112111221212211112112211111122211222221222112122222212122111112212221211111111111111111111111111", "positions_angstrom": [[2.528, 2.356, 7.891], [5.281, 9.83, 10.249], [3.928, 3.264, 12.395], [9.384, 2.866, 5.618], [4.436, 2.417, 15.363], [0.356, 4.497, 12.186], [1.45, 5.489, 14.616], [5.701, 1.542, 8.276], [4.112, 1.885, 10.29], [2.769, 6.952, 9.834], [9.777, 0.232, 5.888], [3.216, 8.153, 10.829], [1.121, 2.605, 8.665], [0.883, 0.988, 11.319], [4.651, 5.591, 5.348], [5.046, 5.304, 8.502], [5.757, 1.38, 6.663], [9.172, 10.163, 9.833], [10.267, 6.33, 7.704], [0.024, 1.519, 12.575], [6.161, 8.542, 8.006], [0.676, 4.146, 8.508], [4.682, 8.911, 12.829], [8.3, 8.687, 6.336], [2.06, 7.514, 8.489], [2.782, 2.344, 6.272], [2.394, 0.816, 11.88], [6.246, 7.569, 5.563], [6.214, 5.723, 7.471], [8.527, 1.144, 10.027], [0.067, 10.192, 10.705], [0.132, 5.715, 11.144], [2.756, 3.814, 5.584], [6.211, 10.37, 6.189], [9.037, 0.496, 14.542], [10.495, 1.789, 7.823], [9.468, 9.701, 8.342], [2.093, 6.323, 6.179], [4.251, 1.66, 6.05], [9.303, 5.873, 14.214], [1.044, 2.132, 10.185], [7.931, 9.153, 10.154], [6.706, 8.83, 6.509], [8.045, 3.649, 6.204], [4.711, 10.15, 13.89], [6.125, 10.043, 14.718], [3.29, 5.213, 6.167], [5.941, 7.631, 10.71], [6.594, 2.276, 10.726], [4.221, 6.27, 9.531], [3.758, 1.731, 11.859], [5.545, 4.004, 9.286], [4.758, 0.967, 12.913], [8.653, 8.451, 13.818], [1.117, 7.121, 7.218], [8.893, 9.478, 15.062], [1.428, 1.684, 5.623], [7.371, 4.934, 5.376], [9.78, 4.975, 8.47], [9.123, 1.627, 13.39], [6.162, 5.963, 5.865], [6.855, 2.518, 6.228], [9.676, 9.382, 6.771], [8.59, 4.231, 7.644], [10.389, 1.69, 6.192], [6.433, 8.794, 9.642], [3.717, 4.89, 7.697], [0.492, 8.458, 6.526], [4.71, 8.617, 11.252], [9.503, 5.313, 10.02], [5.461, 2.427, 9.597], [9.723, 7.268, 13.466], [3.468, 9.193, 23.231], [8.843, 9.604, 18.531], [1.983, 8.08, 15.892], [8.694, 5.874, 17.13], [1.719, 2.792, 22.8], [1.72, 8.041, 22.798], [2.764, 6.06, 15.947], [6.971, 6.752, 23.167], [3.15, 2.821, 19.3], [3.468, 5.377, 21.7], [5.219, 8.04, 22.799], [10.261, 9.032, 15.868], [1.088, 1.2, 16.92], [0.606, 2.787, 18.827], [7.01, 5.601, 19.619], [-0.027, 0.128, 21.7], [8.989, 0.62, 17.342], [9.206, 3.099, 14.056], [-0.033, 3.943, 23.224], [5.218, 9.508, 21.411], [8.835, 6.412, 18.97], [1.89, 4.441, 18.841], [5.601, 7.054, 19.082], [7.929, 5.09, 15.444], [9.908, 2.356, 17.287], [5.496, 6.074, 17.387], [-0.03, 6.753, 23.167], [3.47, 1.503, 23.173], [1.72, 4.256, 21.409], [4.646, 1.71, 19.002], [2.508, 2.357, 16.025], [8.722, 9.511, 21.407], [1.721, 1.53, 21.219], [8.722, 6.782, 21.213], [8.719, 2.79, 22.793], [-0.03, 9.195, 23.224], [1.707, 0.893, 18.912], [6.966, 3.941, 23.22], [5.216, 1.528, 21.213], [6.97, 1.501, 23.164], [3.509, 9.335, 16.861], [1.815, 7.62, 19.129], [5.219, 6.779, 21.215], [3.827, 8.015, 18.634], [5.218, 2.791, 22.794], [8.719, 4.26, 21.406], [8.725, 1.532, 21.211], [-0.031, 5.376, 21.698], [1.722, 6.778, 21.215], [6.97, 0.125, 21.698], [10.337, 0.19, 19.607], [3.469, 3.944, 23.226], [3.505, 0.992, 17.415], [6.968, 5.377, 21.698], [3.469, 0.126, 21.704], [1.702, 6.262, 17.722], [0.075, 5.431, 19.587], [8.009, 3.356, 16.831], [3.306, 5.614, 19.656], [7.372, 8.109, 18.89], [1.722, 9.505, 21.407], [8.721, 8.043, 22.795], [3.523, 0.184, 19.712], [3.469, 6.752, 23.17], [-0.03, 1.502, 23.17], [5.217, 4.258, 21.404], [4.37, 7.475, 15.892], [6.97, 9.193, 23.224], [8.349, 2.666, 19.037], [1.844, 9.434, 18.205], [1.608, 6.069, 10.555], [7.433, 0.509, 19.596], [1.943, 2.744, 14.118], [0.328, 3.519, 15.974], [6.407, 9.665, 16.009], [5.547, 9.648, 17.045], [7.739, 9.266, 16.223], [7.383, 2.981, 17.974], [0.637, 7.879, 13.997], [5.509, 6.704, 16.155], [7.93, 1.37, 12.354], [0.809, 8.352, 15.267], [8.228, 1.593, 19.87], [2.732, 4.118, 16.949], [7.697, 1.588, 11.027], [6.103, 2.8, 18.216], [9.947, 6.982, 11.9], [0.554, 3.968, 14.029], [10.127, 8.048, 18.865], [6.562, 6.517, 15.332], [6.653, 3.972, 14.234], [4.112, 5.112, 14.736], [3.521, 10.178, 14.979], [4.869, 3.61, 14.057]]}, "run_times": ["melt and quench of 2 cells with the learned potential PET-MAD, 64 runs (166 atoms): 2,622 to 7,358 s each on 4 vCPUs (AMD EPYC, Intel Xeon).", "r²SCAN relaxation, 128 runs (166 atoms): 108 to 1,376 s each on 16 vCPUs (AMD EPYC, Intel Xeon).", "HSE06 single point, 4 runs (166 atoms): 600 to 848 s each on 16 vCPUs (AMD EPYC, Intel Xeon)."]}